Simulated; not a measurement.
{"material": "amorphous SiO₂/largely crystalline HfO₂ with an oxide layer of 75% Ge and 25% Sc", "family": "dipole layers between amorphous silica and largely crystalline hafnia", "design": {"dopant": "Ge", "codopant": "Sc", "share": 25}, "added_cations_1e14_per_cm2": {"Ge": 5.44, "Sc": 1.81}, "method": "Learned potentials made this structure. NEP89 quenched the two films, and PET-MAD relaxed them, and then, with every mass set to 25 u, melted the middle of the stack at 5000 K, held it at 3200 K for 4.5 ps, cooled it to 1400 K in 9 ps and then to 100 K, and relaxed it. r²SCAN at 500 eV (PAW, Γ point, dipole correction) then relaxed it for up to 12 steps, towards 0.12 eV/Å. Atoms tagged 0 stayed where the potentials put them, and those tagged 2 moved as one body. The undoped stacks' and crystalline oxides' values were calculated beforehand in the DFT code, with the same PAW files. A threshold shift is the vacuum step of a blank, which is the same stack with a layer of HfO₂, less this stack's.", "check_against_measurements": "This method missed its check: for six elements, differences between mean shifts were 0.32 V off, where 0.25 was allowed and predicting no change gives 0.44. That supports a large change's direction, and not its size. The other quantities are unchecked. No measured shift was compared for Ge. Measured with Sc alone, in other stacks: −0.05 V for a whole film of its oxide, with fixed charge taken out (Adachi et al., ECS Transactions 11(4), 157, 2007).", "limits": "There is no silicon channel, gate metal or fixed charge, and the layer was put at the interface by hand. The potentials have no explicit long-range electrostatics. PET-MAD's energies favour large dipoles more than r²SCAN's do, so it probably exaggerates differences between layers. The slab's free faces can set its gap. The melt's height is fixed by an assumed volume for each oxide, which the added thickness mostly repeats.", "note": "This is one small glass. Its step scatters from glass to glass by 0.6 to 1.2 V, depending on the layer, so only the mean of many is a prediction. A state's shares are as the DFT code divides it among the atoms, and another division would give other shares.", "zero_of_the_shifts": "The blank only adds HfO₂ to HfO₂, which should shift nothing, yet its vacuum step lies 0.26 ± 0.05 V from that of the stack with no layer, for an unknown cause. So the zero of these shifts is unsure by about that much, and those from the blank were mostly more negative than the measured ones. This layer's mean shift is negative from the blank and positive from the stack with no layer, so the calculation doesn't show which way it moves a threshold.", "threshold_shift_of_all_cells_V": {"mean": -0.176, "standard_error": 0.079, "cells": 125, "mean_from_the_stack_with_no_layer": 0.093}, "r2SCAN": {"vacuum_step_hafnia_less_silica_eV": -1.861, "slab_gap_eV": 3.808, "highest_filled_state_shares": {"O": 0.94, "Si": 0.0, "Hf": 0.05, "Ge": 0.0, "Sc": 0.0}, "lowest_empty_state_shares": {"O": 0.52, "Si": 0.0, "Hf": 0.23, "Ge": 0.23, "Sc": 0.01}, "threshold_shift_V": 0.845, "largest_force_left_eV_per_angstrom": 0.114, "dopants": {"Ge": {"effective_coordination_number": 4.18, "oxygen_bond_angstrom": 1.793, "share_of_its_oxygens_on_Si": 0.18, "share_of_its_oxygens_on_Hf": 0.64}, "Sc": {"effective_coordination_number": 4.68, "oxygen_bond_angstrom": 2.085, "share_of_its_oxygens_on_Si": 0.33, "share_of_its_oxygens_on_Hf": 0.56}}, "Si_O_Si_bridges": 44, "oxygens_on_one_Si": 8, "O_O_bonds": 0}, "structure_from_the_learned_potentials": {"cell_angstrom": [10.5, 10.5, 29.0], "elements": "O Si O O O Si Si Si Si O O Si O O O O Si O O O O O O Si O Si O O O O O Si O O O O Si O O Si O O Si O Si Si O O O Si Si Si Si O Si Si O Si O O O Si Si O O O O O O O O O O Hf O O O Hf Hf Hf O O O Hf O O O O Hf Hf Hf Hf O Hf Hf O O O O O Hf Hf O O O Hf Hf Hf O O O O O O O Hf O O O O O O O Hf O O Hf Hf Hf O O Hf O O O O Hf O O O O O O Hf O Ge Ge O O Ge Ge Sc O O O O Ge Sc O O Ge O O O O O O", "tags": "10011101111111000001100011010111011110101011100001010001110100000111000122221112212121111111212211222121222122221112111221121212211122112211221211111111111111111111111", "positions_angstrom": [[4.974, 9.964, 11.914], [4.524, 10.298, 5.833], [1.972, 4.996, 6.379], [3.536, 0.194, 9.854], [2.724, 6.29, 10.497], [2.599, 2.953, 12.291], [3.104, 3.962, 6.949], [9.704, 6.416, 12.158], [5.852, 8.888, 11.047], [1.055, 8.268, 10.276], [8.94, 5.008, 12.402], [9.092, 8.25, 14.769], [2.852, 1.3, 12.1], [7.407, 3.128, 10.439], [4.598, 0.019, 7.471], [3.506, 0.895, 5.17], [0.924, 6.164, 6.844], [7.426, 4.479, 6.226], [9.435, 8.549, 8.543], [0.824, 6.36, 12.239], [7.443, 9.02, 11.298], [1.912, 10.171, 6.774], [0.801, 6.593, 8.413], [9.848, 1.529, 6.177], [9.192, 7.352, 13.411], [7.587, 4.687, 13.261], [3.828, 8.836, 5.609], [7.669, 0.965, 11.986], [4.62, 3.964, 6.282], [3.624, 3.616, 13.424], [4.779, 4.882, 10.715], [10.387, 7.548, 9.412], [3.237, 8.404, 8.127], [5.259, 1.935, 11.304], [6.358, 5.608, 12.759], [2.381, 8.448, 12.409], [4.174, 0.718, 11.273], [7.57, 10.186, 7.426], [5.023, 9.325, 16.071], [2.565, 8.672, 6.653], [9.934, 10.011, 11.991], [9.697, 3.078, 6.584], [6.825, 2.288, 11.688], [5.289, 7.432, 11.402], [5.853, 5.945, 11.282], [2.15, 1.126, 6.053], [9.974, 0.565, 7.49], [9.91, 5.659, 6.46], [6.497, 2.114, 6.813], [3.315, 4.85, 10.038], [7.138, 0.727, 6.243], [8.52, 10.273, 11.304], [8.919, 4.444, 6.932], [8.658, 4.427, 8.55], [4.135, 9.626, 8.756], [7.326, 4.395, 9.452], [5.483, 9.077, 9.47], [1.843, 7.333, 11.384], [6.092, 4.233, 8.428], [2.074, 3.046, 16.019], [2.488, 2.455, 6.948], [8.942, 10.105, 8.308], [6.124, 3.7, 6.885], [1.508, 7.546, 6.17], [8.492, 1.073, 5.398], [7.083, 5.784, 10.237], [8.726, 0.241, 9.758], [9.472, 6.855, 10.583], [3.309, 4.565, 8.414], [6.03, 0.002, 5.297], [0.724, 1.404, 5.32], [2.572, 3.606, 10.808], [3.621, 2.685, 22.012], [5.371, 3.802, 22.294], [0.124, 5.212, 21.812], [5.364, 5.173, 23.763], [2.005, 8.218, 16.45], [6.987, 0.004, 19.71], [7.119, 5.6, 19.738], [7.124, 1.219, 23.403], [7.122, 10.462, 21.821], [7.133, 1.56, 18.408], [1.87, 10.422, 23.775], [5.364, 2.755, 18.416], [7.119, 7.936, 22.004], [5.386, 9.32, 20.124], [9.25, 0.244, 16.675], [1.879, 6.583, 20.023], [1.835, 8.042, 18.669], [5.255, 7.64, 17.709], [0.264, 5.185, 19.631], [3.713, 0.122, 19.692], [3.61, 5.213, 21.812], [8.818, 2.74, 18.569], [8.875, 3.8, 22.296], [8.868, 5.175, 23.764], [5.245, 6.564, 19.517], [1.766, 1.222, 19.625], [8.877, 10.423, 23.773], [5.372, 10.423, 23.776], [5.369, 9.053, 22.304], [3.567, 5.28, 19.698], [3.618, 10.461, 21.82], [3.522, 3.769, 18.35], [0.124, 2.686, 22.014], [3.615, 6.464, 23.397], [1.872, 3.803, 22.3], [1.997, 2.482, 17.913], [0.123, 10.463, 21.816], [0.118, 7.937, 22.007], [5.375, 2.366, 23.823], [1.864, 7.616, 23.827], [8.918, 4.044, 20.172], [1.36, 0.603, 17.082], [0.231, 3.513, 18.311], [3.623, 1.216, 23.403], [7.175, 6.739, 17.965], [1.951, 0.111, 14.711], [9.103, 6.506, 19.507], [1.874, 2.365, 23.83], [5.369, 7.613, 23.825], [5.257, 1.342, 19.998], [7.008, 9.282, 17.71], [7.116, 6.466, 23.392], [0.755, 6.286, 17.75], [7.114, 5.212, 21.808], [6.739, 4.966, 16.434], [8.87, 9.054, 22.3], [0.124, 1.214, 23.404], [0.089, 9.156, 18.676], [5.37, 4.097, 20.139], [8.808, 8.082, 18.222], [7.126, 2.687, 22.009], [8.865, 7.616, 23.824], [8.408, 9.098, 20.045], [1.883, 4.063, 20.232], [1.867, 9.054, 22.3], [3.617, 7.936, 22.013], [1.898, 9.379, 20.255], [3.829, 1.226, 17.835], [1.868, 5.174, 23.774], [8.873, 2.366, 23.83], [5.547, 3.468, 16.541], [0.117, 6.468, 23.397], [7.601, 8.943, 14.741], [0.325, 0.276, 15.629], [6.702, 9.821, 15.951], [9.217, 7.665, 16.279], [10.372, 9.287, 14.612], [2.042, 6.449, 16.499], [2.243, 3.892, 14.551], [1.173, 9.898, 12.937], [1.249, 3.262, 13.184], [3.32, 6.492, 17.828], [9.422, 1.081, 19.615], [6.872, 0.998, 15.474], [8.529, 1.584, 15.693], [3.119, 10.107, 16.35], [7.172, 4.177, 18.366], [3.569, 9.095, 18.279], [0.378, 0.099, 19.856], [9.957, 1.538, 14.643], [7.075, 3.16, 13.03], [8.553, 3.072, 16.573], [5.391, 6.418, 16.231], [7.8, 4.992, 14.806], [2.076, 5.614, 14.998]]}, "structure_after_r2SCAN": {"cell_angstrom": [10.5, 10.5, 29.0], "elements": "O Si O O O Si Si Si Si O O Si O O O O Si O O O O O O Si O Si O O O O O Si O O O O Si O O Si O O Si O Si Si O O O Si Si Si Si O Si Si O Si O O O Si Si O O O O O O O O O O Hf O O O Hf Hf Hf O O O Hf O O O O Hf Hf Hf Hf O Hf Hf O O O O O Hf Hf O O O Hf Hf Hf O O O O O O O Hf O O O O O O O Hf O O Hf Hf Hf O O Hf O O O O Hf O O O O O O Hf O Ge Ge O O Ge Ge Sc O O O O Ge Sc O O Ge O O O O O O", "tags": "10011101111111000001100011010111011110101011100001010001110100000111000122221112212121111111212211222121222122221112111221121212211122112211221211111111111111111111111", "positions_angstrom": [[4.914, 9.887, 11.904], [4.524, 10.298, 5.833], [1.972, 4.996, 6.379], [3.525, 0.186, 9.827], [2.752, 6.251, 10.458], [2.503, 2.825, 12.212], [3.104, 3.962, 6.949], [9.707, 6.27, 12.051], [5.807, 8.819, 11.042], [1.034, 8.214, 10.316], [8.918, 4.879, 12.302], [9.062, 8.036, 14.679], [2.804, 1.197, 12.028], [7.386, 3.092, 10.437], [4.598, 0.019, 7.471], [3.506, 0.895, 5.17], [0.924, 6.164, 6.844], [7.426, 4.479, 6.226], [9.435, 8.549, 8.543], [0.819, 6.159, 12.116], [7.393, 8.957, 11.284], [1.912, 10.171, 6.774], [0.801, 6.593, 8.413], [9.848, 1.529, 6.177], [9.245, 7.215, 13.299], [7.59, 4.612, 13.21], [3.828, 8.836, 5.609], [7.639, 0.904, 11.985], [4.62, 3.964, 6.282], [3.481, 3.43, 13.409], [4.757, 4.792, 10.741], [10.378, 7.532, 9.398], [3.237, 8.404, 8.127], [5.244, 1.87, 11.297], [6.346, 5.522, 12.738], [2.328, 8.288, 12.458], [4.157, 0.66, 11.256], [7.57, 10.186, 7.426], [4.956, 8.982, 15.965], [2.565, 8.672, 6.653], [9.864, 9.884, 11.952], [9.697, 3.078, 6.584], [6.805, 2.23, 11.672], [5.253, 7.364, 11.402], [5.819, 5.878, 11.276], [2.15, 1.126, 6.053], [9.974, 0.565, 7.49], [9.91, 5.659, 6.46], [6.497, 2.114, 6.813], [3.306, 4.792, 10.032], [7.138, 0.727, 6.243], [8.463, 10.205, 11.282], [8.919, 4.444, 6.932], [8.658, 4.427, 8.55], [4.135, 9.626, 8.756], [7.325, 4.368, 9.451], [5.462, 9.039, 9.469], [1.83, 7.219, 11.369], [6.092, 4.233, 8.428], [1.881, 2.682, 15.933], [2.488, 2.455, 6.948], [8.942, 10.105, 8.308], [6.124, 3.7, 6.885], [1.508, 7.546, 6.17], [8.492, 1.073, 5.398], [7.056, 5.751, 10.238], [8.682, 0.224, 9.757], [9.448, 6.778, 10.511], [3.309, 4.565, 8.414], [6.03, 0.002, 5.297], [0.724, 1.404, 5.32], [2.526, 3.549, 10.767], [3.523, 2.185, 21.794], [5.273, 3.301, 22.075], [0.026, 4.711, 21.593], [5.266, 4.672, 23.544], [1.845, 7.884, 16.295], [6.926, -0.419, 19.495], [6.992, 5.129, 19.548], [7.026, 0.718, 23.185], [7.024, 9.962, 21.603], [7.006, 1.129, 18.16], [1.772, 9.922, 23.557], [5.27, 2.326, 18.193], [7.021, 7.435, 21.786], [5.318, 8.865, 19.89], [9.242, 0.453, 16.659], [1.766, 6.103, 19.844], [1.732, 7.624, 18.526], [5.131, 7.235, 17.509], [0.114, 4.71, 19.429], [3.644, -0.324, 19.508], [3.512, 4.712, 21.594], [8.714, 2.249, 18.234], [8.777, 3.3, 22.078], [8.77, 4.675, 23.545], [5.119, 6.105, 19.297], [1.64, 0.782, 19.503], [8.779, 9.922, 23.555], [5.274, 9.923, 23.558], [5.271, 8.553, 22.085], [3.461, 4.858, 19.492], [3.52, 9.961, 21.601], [3.46, 3.389, 18.132], [0.026, 2.185, 21.796], [3.517, 5.963, 23.179], [1.774, 3.302, 22.082], [1.895, 2.135, 17.871], [0.025, 9.963, 21.597], [0.02, 7.437, 21.789], [5.277, 1.865, 23.604], [1.766, 7.116, 23.608], [8.828, 3.512, 19.947], [1.292, 0.244, 17.0], [0.084, 3.112, 18.056], [3.525, 0.716, 23.185], [7.065, 6.328, 17.792], [1.879, -0.041, 14.607], [8.964, 6.01, 19.378], [1.776, 1.865, 23.612], [5.271, 7.113, 23.607], [5.198, 0.888, 19.813], [7.029, 8.928, 17.525], [7.018, 5.966, 23.174], [0.54, 5.954, 17.61], [7.016, 4.711, 21.589], [6.654, 4.573, 16.269], [8.772, 8.553, 22.081], [0.026, 0.714, 23.185], [-0.019, 8.764, 18.514], [5.276, 3.643, 19.938], [8.734, 7.597, 18.096], [7.028, 2.186, 21.791], [8.767, 7.115, 23.606], [8.325, 8.628, 19.87], [1.769, 3.537, 19.952], [1.769, 8.553, 22.082], [3.519, 7.436, 21.795], [1.838, 8.918, 20.067], [3.722, 0.826, 17.69], [1.77, 4.673, 23.555], [8.775, 1.866, 23.612], [5.447, 3.069, 16.341], [0.019, 5.967, 23.178], [7.542, 8.637, 14.618], [0.259, 0.169, 15.535], [6.622, 9.497, 15.815], [9.182, 7.381, 16.146], [10.264, 9.161, 14.615], [1.818, 6.128, 16.337], [2.058, 3.568, 14.495], [1.1, 9.766, 12.861], [1.113, 3.017, 13.069], [3.143, 6.094, 17.622], [9.251, 0.641, 19.461], [6.807, 0.648, 15.244], [8.395, 1.408, 15.364], [3.005, 9.756, 16.211], [7.073, 3.735, 18.174], [3.467, 8.673, 18.096], [0.231, -0.314, 19.676], [9.856, 1.287, 14.382], [7.063, 3.076, 13.038], [8.302, 2.887, 16.257], [5.264, 6.021, 16.058], [7.822, 4.956, 14.739], [1.79, 5.28, 14.861]]}, "run_times": ["melt and quench of 2 cells with the learned potential PET-MAD, 64 runs (167 atoms): 2,068 to 11,118 s each on 4 vCPUs (AMD EPYC, Intel Xeon).", "r²SCAN relaxation, 128 runs (167 atoms): 99 to 1,210 s each on 16 vCPUs (AMD EPYC, Intel Xeon).", "HSE06 single point, 4 runs (167 atoms): 429 to 736 s each on 16 vCPUs (AMD EPYC)."]}